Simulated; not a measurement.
{"series": "addition to dangling bonds, as the face changes (reaction: C₂H₄(g) → C₂H₄*; crystal: 4H-SiC; cover of the other sites: H; site: an atom of a step's edge and the lower terrace's nearest)", "what_changes": "the face", "about": "These values are gathered from the members' own records, and the series may have further members that aren't given here. A pair of members is compared in the methods that have both. The methods disagree on it if two put it in opposite orders, each by more than any stated margin, and it's otherwise too close to tell if one is within that margin. Signs are counted likewise. A percentage is null where the mean size is within the margin. Agreement between methods doesn't show that they're right.", "quantities": [{"quantity": "the reaction energy, in eV", "methods_and_checks": ["Plane-wave PAW DFT on slabs in the DFT code, with no zero-point terms. A learned potential proposed the structures, r²SCAN+rVV10 converged them, and any other method is a single point on those. This sort of step missed our check against measurements. Against the measured activation energy of acetylene's sticking on Si(001), with zero-point terms added and the lowest of our mechanisms, r²SCAN+rVV10 was 0.50 eV too low (311% of its size). On the same structures the error was 0.48 eV (302%) in HSE06-D3(BJ), 0.41 eV (255%) in rev-vdW-DF2, 0.01 eV (6%) in RPBE. An apparent activation energy of sticking is only a rough measure of the saddle's energy from the gas. RPBE has no dispersion term, so can put a state that dispersion binds, as it does a large adsorbed molecule, far too high. The methods' agreement is therefore also counted without it."], "members": [{"member": "(000-1) with bilayer steps, at an atom of a step's edge and the lower terrace's nearest (bare Si and bare C)", "r²SCAN+rVV10": -3.65, "HSE06-D3(BJ)": -4.01, "rev-vdW-DF2": -3.59, "RPBE": -2.66}, {"member": "(0001) with bilayer steps, at an atom of a step's edge and the lower terrace's nearest (bare C and bare Si)", "r²SCAN+rVV10": -3.82, "HSE06-D3(BJ)": -4.19, "rev-vdW-DF2": -3.79, "RPBE": -2.84}], "agreement": {"margin": 0.03, "all methods but RPBE": {"on_each_member's_sign": {"agree": 2, "disagree": 0}, "on_each_pair's_order": {"agree": 1, "disagree": 0}}, "all methods": {"on_each_member's_sign": {"agree": 2, "disagree": 0}, "on_each_pair's_order": {"agree": 1, "disagree": 0}}, "HSE06-D3(BJ) against r²SCAN+rVV10": {"on_each_member's_sign": {"agree": 2, "disagree": 0}, "on_each_pair's_order": {"agree": 1, "disagree": 0}, "mean_difference": -0.365, "mean_absolute_difference_as_percent_of_the_mean_size": 9.8, "mean_absolute_difference_in_changes_between_members_as_percent_of_their_mean_size": 5.9}, "rev-vdW-DF2 against r²SCAN+rVV10": {"on_each_member's_sign": {"agree": 2, "disagree": 0}, "on_each_pair's_order": {"agree": 1, "disagree": 0}, "mean_difference": 0.045, "mean_absolute_difference_as_percent_of_the_mean_size": 1.2, "mean_absolute_difference_in_changes_between_members_as_percent_of_their_mean_size": 17.6}, "RPBE against r²SCAN+rVV10": {"on_each_member's_sign": {"agree": 2, "disagree": 0}, "on_each_pair's_order": {"agree": 1, "disagree": 0}, "mean_difference": 0.985, "mean_absolute_difference_as_percent_of_the_mean_size": 26.4, "mean_absolute_difference_in_changes_between_members_as_percent_of_their_mean_size": 5.9}}}]}